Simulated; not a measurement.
{"step": "CNH* → NH* + C*", "face": "CsCl-type RuSi(110)", "about": "Part of a network of reactions for the thermal atomic layer deposition of RuSi on itself. The slab was cut from the crystal at rev-vdW-DF2's lattice (a = 2.931 Å), and is 6.3 Å thick, with its lowest 50% of atoms held and Ru and Si outermost. In rev-vdW-DF2 it had the lowest surface energy of 8 endings of 5 low-index faces that aren't polar, each in its smallest cell, at chemical potentials midway between those of the film's equilibria with its two neighbouring solids. In rev-vdW-DF2's tests of this slab with Cl, CO and an adatom, a finer k-mesh than the energies' moved an energy of adsorption by up to 0.03 eV (1.5%), a wider cell (where the site was the same) by 0.02 eV (1.1%), and more held layers by 0.04 eV (2.2%), where the percentages are of those energies' mean size. The film is taken to be this form of the crystal, though it may grow in another, or be amorphous.", "method": "Plane-wave PAW DFT in our DFT code. rev-vdW-DF2 made the structures and vibrations, from starts that learned potentials proposed, and r²SCAN+rVV10, optB88-vdW and RPBE are single points on those structures. optB88-vdW is close kin to rev-vdW-DF2, so their agreement shows little, and RPBE has no dispersion, so it binds large fragments too weakly. A star marks what is adsorbed. Each fragment is alone in its cell on a clean face, where a film that grows is crowded and rough. Energies are electronic, with no zero-point energy unless they say so. The slab is Ru32Si32, with its lowest 32 atoms held, in a cell of 0.97 nm² by 22.5 Å, with a dipole correction. Its k-mesh is 2×2 shifted for structures and 3×3 for energies, which are extrapolated from a Gaussian smearing of 0.2 eV. Each energy had a search for lower electronic states. rev-vdW-DF2's also tested for a magnet, and the other methods have spin only where it found one. Wavenumbers are with the slab held still, so by the reduced mass the stretch of a bond to one of its atoms is too low, by up to about half where that atom is much the lighter. Reactants and products are each at their lowest found, and apart, from runs that aren't among those timed here. Atoms count as bonded within 1.22 times the sum of their covalent radii plus 0.1 Å, and hollows of different stacking aren't told apart.", "search": "The learned potential PET-MAD began 18 scans and 40 guesses with the bonds half made, and refined the lowest, which it also tried at 24 other places. Another learned potential climbed from 32 copies of the lowest tops. DFT tried 4 of the lowest paths, and a lower one may exist. Moves between sites and conformers are taken to be faster than the step. One calculator jumped between all these structures, which is the likely cause of any warning on its trajectory's energy.", "known_errors": ["Against 15 barriers of small molecules on Ru, Rh, Ir and NiAl, derived from measurements (three are those of functionals that match molecular beams, one of them RPBE), the mean absolute error was 0.41 eV (46% of the mean size) in rev-vdW-DF2, 0.50 (55%) in r²SCAN+rVV10, 0.35 (39%) in optB88-vdW and 0.16 (18%) in RPBE. On average rev-vdW-DF2 put the 7 from the gas 0.56 eV (77%) too low, the 5 splittings on the surface 0.29 eV (31%) too low and the 3 recombinations 0.28 eV (22%) too high. In rev-vdW-DF2, 29 differences between them of over 0.2 eV (0.87 on average) were 58% off, and 86% had the right sign. So rev-vdW-DF2 missed our pass mark (0.2 eV and 25%, with differences under 50% off and 85% right in sign). RPBE met it. Trends between faces are barely tested. No measured case had a halogen, a precursor or a large ligand, or was on Mo or a silicide.", "A random 162 steps were searched again on PET-MAD alone, about three times as hard and from another seed. In rev-vdW-DF2 its top was over 0.1 eV lower (about 14% of a typical barrier) in 24, and that much higher in 11. Only 10 of the lower ones were converged saddles that lead to the products, and those were at most 0.5 eV lower.", "As a test of the program alone, VASP made r²SCAN+rVV10 single points on the same structures for 1099 steps of smaller fragments without spin. Its barriers differed from our DFT code's by a mean 0.004 eV (0.6% of their mean size), and by at most 0.03."], "outcome": "The top is a saddle that was converged on DFT's forces, with a negative curvature along its mode. DFT relaxations from its two sides gave the structures before and after it. Those could stop at 0.05 eV/Å, so either may be a shelf and no true minimum.", "top_above_the_reactants_eV": {"rev-vdW-DF2": 1.9, "r²SCAN+rVV10": 1.96, "optB88-vdW": 1.92, "RPBE": 2.37, "range": "0.47 eV, 23% of their mean size (0.06 eV without RPBE)"}, "reaction_energy_eV": {"rev-vdW-DF2": 0.13, "r²SCAN+rVV10": -0.04, "optB88-vdW": 0.16, "RPBE": 0.83, "range": "0.87 eV, 300% of their mean size (0.20 eV without RPBE)", "signs": "differ"}, "rates": {"about": "By transition-state theory, at kT/h over the highest in free energy of the top and the two sides, with no tunnelling, diffusion or count of equivalent paths. Where two fragments meet, a constant is per site, and is to be multiplied by both coverages. The adsorbate's atoms vibrate harmonically on a rigid slab, with imaginary modes and those under 50 cm⁻¹ raised to that, which understates the entropy of what is loosely bound.", "°C": [200, 300, 400], "forward": {"rev-vdW-DF2_zero_point_change_to_the_top_eV": -0.02, "rev-vdW-DF2_prefactor_over_the_top_at_300_°C_per_s": "1.4e+11", "log10_rate_constant_per_s": {"rev-vdW-DF2": [-8.8, -5.4, -3.0], "r²SCAN+rVV10": [-9.5, -6.0, -3.5], "optB88-vdW": [-9.1, -5.6, -3.1], "RPBE": [-13.8, -9.5, -6.5], "range": [5.0, 4.1, 3.5], "range_without_RPBE": [0.7, 0.6, 0.5]}}, "backward": {"rev-vdW-DF2_zero_point_change_to_the_top_eV": -0.06, "rev-vdW-DF2_prefactor_over_the_top_at_300_°C_per_s": "1.2e+13", "log10_rate_constant_per_s": {"rev-vdW-DF2": [-5.2, -2.0, 0.3], "r²SCAN+rVV10": [-7.7, -4.0, -1.4], "optB88-vdW": [-5.1, -1.9, 0.4], "RPBE": [-2.8, 0.1, 2.1], "range": [4.9, 4.1, 3.5], "range_without_RPBE": [2.6, 2.1, 1.8]}}}, "in_rev-vdW-DF2": {"apart": {"CNH*": "C to 1 Ru", "C*": "C to 3 Ru and 2 Si", "NH*": "N to 2 Ru and 1 Si"}, "along_the_path": {"before": {"eV_against_the_top_on_the_structures_mesh": -1.56, "parting_C1–N2_Å": 1.31, "bonded": "C to 2 Ru and 1 Si; N to 1 Ru"}, "top": {"eV_against_the_top_on_the_structures_mesh": 0.0, "parting_C1–N2_Å": 2.0, "bonded": "C to 2 Ru and 1 Si; N to 1 Ru and 1 Si"}, "after": {"eV_against_the_top_on_the_structures_mesh": -1.47, "parting_C1–N2_Å": 2.92, "bonded": "C to 2 Ru and 1 Si; N to 2 Ru and 1 Si"}}, "at_the_top": {"bonds_to_the_slab_Å": {"C1–Si(s)": [1.82], "C1–Ru(s)": [2.0, 2.01], "N2–Si(s)": [1.77], "N2–Ru(s)": [2.14]}, "own_bonds_Å": {"N2–H3": 1.02}, "bader_charge_e": -1.94, "bader_charges_e": {"C1": -1.0, "N2": -1.34, "H3": 0.4}, "work_function_eV": {"clean": 5.14, "with_it": 4.89}, "d_band_centre_of_the_bonded_atoms_when_clean_eV": -1.33, "largest_move_of_a_slab_atom_Å": 0.39, "wavenumbers_cm-1": "408i 303 389 463 492 585 691 828 3423", "structure_Å": "C1 0.00 0.00 0.86; N2 -1.36 -1.34 1.45; H3 -1.19 -1.83 2.33; Si(s) -1.23 1.03 -0.01; Ru(s) 1.66 0.65 -0.06; Ru(s) 0.03 -1.74 -0.13; Si(s) -2.66 -1.48 0.25"}}, "run_times": ["a search for a fragment's poses with the learned potential PET-MAD (67 atoms): 124 s on 16 vCPUs (AMD EPYC).", "a search for a step's saddles with the learned potential PET-MAD (67 atoms): 609 s on 16 vCPUs (AMD EPYC).", "rev-vdW-DF2 search for a saddle and its ends in our DFT code, with the learned potential PET-MAD choosing the steps, 2 runs (67 atoms): 440 to 479 s each on 16 vCPUs (AMD EPYC).", "rev-vdW-DF2 relaxation of a slab in our DFT code (64 atoms): 22 s on 16 vCPUs (AMD EPYC).", "rev-vdW-DF2 single point on a slab in our DFT code, with a search for lower electronic states, 3 runs (64 to 67 atoms): 13 to 460 s each on 16 vCPUs (AMD EPYC, Intel Xeon).", "r²SCAN+rVV10 single point on a slab in our DFT code, with a search for lower electronic states, 2 runs (64 to 67 atoms): 57 to 161 s each on 16 vCPUs (AMD EPYC, Intel Xeon).", "optB88-vdW single point on a slab in our DFT code, with a search for lower electronic states, 2 runs (64 to 67 atoms): 25 to 77 s each on 16 vCPUs (AMD EPYC, Intel Xeon).", "RPBE single point on a slab in our DFT code, with a search for lower electronic states, 2 runs (64 to 67 atoms): 15 to 28 s each on 16 vCPUs (AMD EPYC).", "searches for saddles and their ends with a learned potential, and not DFT (67 atoms): 5 s on one shared H100.", "rev-vdW-DF2 force constants of an adsorbate by finite differences in our DFT code (67 atoms): 183 s on 16 vCPUs (AMD EPYC)."]}